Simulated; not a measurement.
{"fragment": "TaI2", "formula": "TaI2", "face": "TaSi₂(10-12)", "about": "Part of a network of reactions for the thermal atomic layer deposition of TaSi2 on itself. The slab was cut from the crystal at rev-vdW-DF2's lattice (a = 4.800, c = 6.586 Å), and is 7.6 Å thick, with its lowest 52% of atoms held and Si outermost. In rev-vdW-DF2 it had the lowest surface energy of 24 endings of 6 low-index faces that aren't polar, each in its smallest cell, at chemical potentials midway between those of the film's equilibria with its two neighbouring solids. In rev-vdW-DF2's tests of this slab with Cl, CO and an adatom, a finer k-mesh than the energies' moved an energy of adsorption by up to 0.009 eV (0.6%), a wider cell (where the site was the same) by 0.01 eV (0.7%), and more held layers by 0.06 eV (3.8%), where the percentages are of those energies' mean size.", "method": "Plane-wave PAW DFT. rev-vdW-DF2 made the structures and vibrations, from starts that learned potentials proposed, and r²SCAN+rVV10, optB88-vdW and RPBE are single points on those structures. optB88-vdW is close kin to rev-vdW-DF2, so their agreement shows little, and RPBE has no dispersion, so it binds large fragments too weakly. A star marks what is adsorbed. Each fragment is alone in its cell on a clean face, where a film that grows is crowded and rough. Energies are electronic, with no zero-point energy unless they say so. The slab is Ta27Si60, with its lowest 45 atoms held, in a cell of 1.53 nm² by 25 Å, with a dipole correction. Its k-mesh is 2×2 shifted for structures and 3×3 shifted for energies, which are extrapolated from a Gaussian smearing of 0.2 eV. Each energy had a search for lower electronic states. rev-vdW-DF2's also tested for a magnet, and the other methods have spin only where it found one. Free molecules and solids were relaxed in rev-vdW-DF2 too, in cells and meshes of their own, and each method has one cutoff for them and the slab. Atoms count as bonded within 1.22 times the sum of their covalent radii plus 0.1 Å, and hollows of different stacking aren't told apart. Wavenumbers are with the slab held still, so by the reduced mass the stretch of a bond to one of its atoms is too low, by up to about half where that atom is much the lighter.", "search": "The learned potential PET-MAD relaxed 112 starts, which were made by docking it at random sites. It then tried 64 changes to the lowest. Another learned potential relaxed 144 more starts. DFT relaxed 5 of the proposed structures.", "known_errors": ["Against 9 binding energies of H, O and small molecules on Ru, Rh and Ir, derived from measurements, the mean absolute error was 0.33 eV (29% of the mean size) in rev-vdW-DF2, 0.49 (43%) in r²SCAN+rVV10, 0.33 (29%) in optB88-vdW and 0.29 (25%) in RPBE. In rev-vdW-DF2, all of them were too strong. RPBE's error is mostly that of NH₃ and two alkanes, which it binds too weakly or not at all. In rev-vdW-DF2, 7 differences between them of over 0.2 eV (0.61 on average) were 25% off, and 100% had the right sign. So rev-vdW-DF2 missed our pass mark (0.2 eV and 25%, with differences under 50% off and 85% right in sign). Trends between faces are barely tested. No measured case had a halogen, a precursor or a large ligand, or was on Mo or a compound.", "In all 26 whole reactions that were checked against tabulated enthalpies (of metal halides, carbonyls and RuO₄), all four methods put the way from the gaseous precursor to the film too far uphill, by a mean 1.6 to 1.9 eV a molecule (47% to 57% of the mean size). Their spread doesn't show this error, and how it's shared among the steps is unknown.", "A random 75 early fragments were searched again, about three times as hard and from another seed. In rev-vdW-DF2 that found a state over 0.1 eV lower (3% of a mean formation energy) in 6 of them, by at most 0.8 eV. The larger ones among them had had about 50 to 65 starts on PET-MAD, where later ones have 112."], "first_starts_that_became_something_else_on_PET-MAD": {"TaI* + I*": 4}, "formation_energy_eV": {"reaction": "Ta(solid) + 2 HI(g) → TaI2* + H2(g)", "rev-vdW-DF2": -3.32, "r²SCAN+rVV10": -3.52, "optB88-vdW": -3.31, "RPBE": -2.2, "range": "1.32 eV, 43% of their mean size (0.21 eV without RPBE)", "signs": "agree"}, "in_rev-vdW-DF2": {"bonded": "Ta to 3 Si and 3 Ta; I to 2 Ta; I to 1 Ta", "bonds_to_the_slab_Å": {"Ta1–Si(s)": [2.49, 2.52, 2.58], "Ta1–Ta(s)": [2.84, 3.03, 3.06], "I2–Ta(s)": [2.97, 3.0], "I3–Ta(s)": [3.02]}, "own_bonds_Å": {"Ta1–I2": 2.84, "Ta1–I3": 2.85}, "bader_charge_e": -0.06, "bader_charges_e": {"Ta1": 0.81, "I2": -0.42, "I3": -0.45}, "work_function_eV": {"clean": 4.94, "with_it": 4.64}, "d_band_centre_of_the_bonded_atoms_when_clean_eV": 0.6, "largest_move_of_a_slab_atom_Å": 1.56, "wavenumbers_cm-1": "50 59 76 87 90 101 133 153 173", "poses_and_their_eV_above_it_on_the_structures_mesh": [["Ta to 3 Si and 3 Ta; I to 2 Ta; I to 1 Ta", 0.0], ["Ta to 5 Si and 2 Ta; I to 1 Ta", 0.08], ["Ta to 5 Si and 2 Ta; I to 1 Si", 0.3], ["Ta to 5 Si and 2 Ta; I to 1 Si (×2)", 0.38]], "structure_Å": "Ta1 0.00 0.00 0.36; I2 -0.20 2.73 1.12; I3 2.06 -0.46 2.27; Si(s) 0.51 -0.57 -2.05; Ta(s) 1.40 1.89 -1.24; Ta(s) -1.89 -1.76 -1.29; Ta(s) 2.68 -0.98 -0.65; Si(s) -2.52 0.39 -0.04; Si(s) 0.25 -2.47 0.12; Ta(s) -1.66 2.97 -1.50"}, "notes_on_the_results": {"doubts": ["It moves an atom of the slab by 1.56 Å, so it doesn't simply lie on the face as that was cut."]}, "run_times": ["a search for a fragment's poses with the learned potential PET-MAD (90 atoms): 744 s on 16 vCPUs (AMD EPYC).", "relaxations with a learned potential, and not DFT (90 atoms): 19 s on one shared H100.", "rev-vdW-DF2 relaxation of a slab, 6 runs (87 to 90 atoms): 36 to 345 s each on 16 vCPUs (AMD EPYC).", "rev-vdW-DF2 single point on a slab, with a search for lower electronic states, 4 runs (87 to 90 atoms): 24 to 700 s each on 16 vCPUs (AMD EPYC).", "r²SCAN+rVV10 single point on a slab, with a search for lower electronic states, 2 runs (87 to 90 atoms): 135 to 261 s each on 16 vCPUs (AMD EPYC).", "optB88-vdW single point on a slab, with a search for lower electronic states, 2 runs (87 to 90 atoms): 43 to 89 s each on 16 vCPUs (AMD EPYC).", "RPBE single point on a slab, with a search for lower electronic states, 2 runs (87 to 90 atoms): 48 to 86 s each on 16 vCPUs (AMD EPYC).", "rev-vdW-DF2 force constants of an adsorbate by finite differences in the DFT code (90 atoms): 469 s on 16 vCPUs (AMD EPYC)."]}